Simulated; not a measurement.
{"formula": "NaAsF6", "space_group": "R-3", "property": "refractive index and optical absorption", "method": {"name": "r²SCAN by independent particles, moved to HSE06's gap, without excitons, local fields, phonons or spin–orbit coupling", "program": "dft", "known_error": "In our tests on 54 crystals with direct gaps over 1.2 eV, it missed the refractive index measured below the gap by 3% on average, while Abbe numbers were about a quarter too high, and absorption near the edge was often only half the measured."}, "notes": ["The onsets rest on HSE06's gap, which is too narrow in such halides, and leave out excitons, which lower a real edge and so take back part of that error. In our tests on five, that gap lay from 1.5 eV under the measured edge of absorption to 0.3 above it.", "The remaining notes are on the crystal's structure and ground state.", "The gap of a halide in r²SCAN is typically 25 to 35% too narrow, by our tests."], "values": {"refractive_index_at_long_wavelengths": 1.37, "electronic_permittivity": 1.87, "refractive_index_at_589_nm": 1.37, "birefringence_at_long_wavelengths": 0.0, "birefringence_at_589_nm": 0.0, "abbe_number": 110, "onset_of_direct_absorption_at_1_per_μm_eV": 8.76, "onset_above_band_gap_eV": 0.48, "onset_of_direct_absorption_at_10_per_μm_eV": 9.06, "direct_absorption_at_589_nm_per_μm": 0, "efficiency_of_an_ideal_solar_cell_0.5_μm_thick_by_direct_absorption_percent": 0.0}, "structure": {"cell": {"a": 5.154, "c": 14.157}, "sites": [["Na", "3a", 0, 0, 0], ["As", "3b", 0, 0, 0.5], ["F", "18f", 0.0112, 0.2806, 0.571]], "relaxed_in": "r²SCAN", "starting_structure": "a calculated one from the Materials Project"}, "ground_state": {"method": "r²SCAN", "program": "dft", "energy_above_hull_meV_per_atom": 0, "magnetic_order": "none"}, "notes_on_the_results": {"notes": ["Every transition is moved up by 1.61 eV, which makes the least direct gap 8.35 eV, as in HSE06. The band gap in HSE06 is 8.29 eV, and without phonons nothing is absorbed between the two.", "The transition across r²SCAN's least direct gap, at Γ, is forbidden or nearly so: its Kane energy 2|p|²/m is under 0.01 eV. The first transition at that point whose mean Kane energy is 1 eV or more lies 0.45 eV higher.", "Direct absorption that is under 1 per μm, but can still matter in a thick piece, begins at the least direct gap of 8.35 eV.", "The polarisations' onsets lie close together: their spread, from where one reaches 1 per μm to where all do, is 0.01 eV.", "Up to 15 eV, the mean ε₂, smoothed, has peaks of 1.5 at 9.9 eV and 4.9 at 13.6 eV."]}, "run_times": {"this_property": ["HSE06 single point (8 atoms, 4×4×4 k-mesh): 9 s on 16 vCPUs (AMD EPYC).", "r²SCAN single point with independent-particle optics, 2 runs (8 atoms, 196 k-points): 6 s (1 k-point for the optics, 19 empty bands) and 67 s (28 empty bands) on 4 vCPUs.", "Together these used 7.3 vCPU-minutes."]}}